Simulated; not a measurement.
{"material": "MoB on c-BN(110)", "family": "contacts to nitride semiconductors", "design": {"semiconductor": "c-BN", "face": "(110)", "contact": "MoB"}, "name": "MoB on c-BN(110)", "semiconductor": "c-BN", "semiconductor_face": "(110)", "contact": "MoB", "contact_structure": "relaxed from COD 9008953", "contact_space_group": "I4_1/amd", "spin": "none, so any magnetic order is left out", "terminating_element": null, "segregated_element": null, "method": "Periodic cells of alternating semiconductor and contact, each with two interfaces and its own orientation of the contact, which takes the strain. The learned potential PET-MAD chose each cell's endings and arrangement. Our DFT code then relaxed all but the semiconductor's middle in r²SCAN (PAW, 480 eV). A barrier joins r²SCAN's Fermi level to the bulk's HSE06 band edges through the electrostatic potential in that middle, with spin–orbit coupling in the valence edge. It and the interface energy are means of the cell's two interfaces. The interface energy is against the bulk semiconductor and the strained contact, whose strain energy is the learned potential's, at the chemical potentials given, which are in the middle of any range that is left free, and against the pure element for any added atoms. That with no reservoir has each cell at the potentials that favour it least, of those that the two crystals allow. A relaxation has settled once its forces are under 0.12 eV/Å and the next step promises under 0.03 eV, or once they are under 0.35 eV/Å and two steps have gained under 0.03 eV.", "check_against_measurements": {"summary": "This method failed its comparison with measurements on such contacts. Against published electron barriers of 13 contacts on GaN and AlN, it was 1.16 eV off (root mean square), though studies of n-type and p-type layers differ by more than that among themselves. Within one study, the difference between two contacts was 1.00 eV off, which is worse than the 0.42 eV of predicting none. AlGaN₂, BN, most compounds and interface energies are unchecked. That comparison came before the search was made to favour stoichiometric faces, and a rerun of most of its cases was still worse than predicting none. The calculated gaps of GaN and AlN are 3.15 and 5.61 eV, against a measured 3.43 (Liu et al., MRS Proceedings) and 6.02 (Physical Review B 82, 075208, 2010). So these values are this method's, and aren't known to be a real contact's.", "properties": {}}, "notes": ["every interface is clean and at 0 K; the search lets the outer 3 to 4 Å of each crystal mix, which for a reactive metal can take up most or all of the contact, as that may be only 11 Å thick", "the search is short and can miss the lowest arrangement, and the barriers have no image lowering or band bending", "the k-mesh is shifted to leave out the zone's centre, so states at a band's very edge aren't sampled; a negative barrier means that the Fermi level lies in the band, and its size is rough", "VASP supplied the band edges' small steps from the k-mesh to the true extrema, and the spin–orbit shift", "in choosing the cells, any more or less N than a stoichiometric face has was priced at whichever end of the semiconductor's range of chemical potentials favours it least"], "electron_barrier_eV": 3.09, "hole_barrier_eV": 2.69, "hse06_band_gap_eV": 5.78, "interface_energy_J_per_m2": 4.1, "interface_energy_with_no_reservoir_J_per_m2": 4.1, "values_are": "means over the cells", "cells_without_a_result": 0, "barrier_standard_error_eV": 0.16, "barrier_standard_error_is": "from the 0.27 eV by which such a contact's cells usually scatter", "chemical_potentials_against_the_elements_eV": {"B": -0.53, "N": -2.11, "Mo": -0.53}, "cells": [{"contact_face": "(001)", "contact_strains_percent": [0.4, -5.3], "area_angstrom2": 55.4, "formula": "B144Mo48N96", "electron_barrier_eV": 2.98, "hole_barrier_eV": 2.8, "interface_energy_J_per_m2": 3.99, "k_mesh": [6, 2, 1], "largest_force_eV_per_angstrom": 0.326, "relaxation_settled": true, "thickest_mixed_layer_angstrom": 0.0, "contact_atoms": 96, "contact_atoms_over_3.6_angstrom_from_the_semiconductors": 72, "structure_from_the_learned_potential": {"lattice_angstrom": [[2.555, 3.613, 0.0], [-10.22, 7.227, 0.0], [-0.853, -1.196, 38.428]], "species": ["Mo", "Mo", "Mo", "Mo", "Mo", "Mo", "B", "B", "B", "B", "B", "B", "B", "B", "B", "B", "B", "B", "Mo", "Mo", "Mo", "Mo", "Mo", "Mo", "N", "N", "B", "N", "B", "B", "B", "N", "N", "N", "B", "B", "N", "B", "N", "B", "B", "B", "B", "N", "N", "N", "B", "N", "N", "N", "N", "B", "B", "N", "N", "B", "B", "B", "N", "B", "B", "B", "B", "N", "N", "B", "B", "N", "N", "B", "N", "N", "N", "B", "B", "N", "N", "B", "N", "N", "B", "B", "B", "N", "N", "N", "N", "N", "N", "N", "B", "B", "B", "B", "B", "B", "N", "N", "N", "N", "N", "N", "B", "B", "B", "B", "B", "B", "N", "N", "N", "N", "N", "N", "B", "B", "B", "B", "B", "B", "N", "N", "N", "N", "N", "N", "B", "B", "B", "B", "B", "B", "N", "N", "N", "N", "N", "N", "B", "B", "B", "B", "B", "B", "N", "N", "N", "N", "N", "N", "B", "B", "B", "B", "B", "B", "N", "B", "N", "N", "B", "B", "B", "N", "N", "N", "B", "B", "N", "N", "B", "N", "N", "B", "B", "N", "B", "B", "B", "N", "B", "N", "B", "N", "B", "B", "N", "N", "B", "N", "B", "N", "N", "B", "N", "N", "B", "B", "B", "N", "B", "N", "B", "N", "B", "B", "N", "N", "N", "B", "B", "B", "N", "B", "N", "N", "Mo", "Mo", "Mo", "Mo", "Mo", "Mo", "B", "B", "B", "B", "B", "B", "B", "B", "B", "B", "B", "B", "Mo", "Mo", "Mo", "Mo", "Mo", "Mo", "Mo", "Mo", "Mo", "Mo", "Mo", "Mo", "B", "B", "B", "B", "B", "B", "B", "B", "B", "B", "B", "B", "Mo", "Mo", "Mo", "Mo", "Mo", "Mo", "Mo", "Mo", "Mo", "Mo", "Mo", "Mo", "B", "B", "B", "B", "B", "B", "B", "B", "B", "B", "B", "B", "Mo", "Mo", "Mo", "Mo", "Mo", "Mo"], "cartesian_positions_angstrom": [[-4.7, 7.302, -14.014], [-4.27, 4.27, -13.987], [-8.109, 9.714, -13.962], [-7.681, 6.719, -13.97], [-0.859, 1.91, -13.944], [-1.29, 4.892, -13.917], [-6.409, 8.518, -13.264], [-5.975, 5.494, -13.255], [-2.561, 3.082, -13.211], [-3.017, 6.078, -13.21], [-9.383, 7.922, -13.181], [0.43, 3.695, -13.156], [-6.595, 10.038, -12.282], [-6.193, 7.041, -12.282], [-3.231, 7.591, -12.267], [0.209, 5.172, -12.225], [-2.793, 4.578, -12.218], [0.64, 2.182, -12.205], [-4.557, 5.805, -11.506], [-4.927, 8.835, -11.5], [-1.51, 6.403, -11.422], [1.966, 3.98, -11.41], [-1.064, 3.314, -11.346], [-7.831, 8.269, -11.335], [-7.74, 9.892, -9.64], [-7.677, 6.366, -9.619], [-6.399, 9.108, -9.574], [-2.558, 2.68, -9.574], [-6.36, 5.527, -9.522], [-1.264, 1.815, -9.509], [1.2, 1.842, -9.503], [-2.522, 6.248, -9.504], [-5.078, 6.296, -9.493], [-0.049, 2.698, -9.482], [-1.267, 5.426, -9.43], [-3.824, 5.491, -9.408], [-6.389, 8.152, -8.335], [-7.669, 7.254, -8.327], [-6.378, 4.521, -8.325], [-5.097, 7.264, -8.32], [-5.096, 3.609, -8.301], [-0.028, -0.018, -8.291], [-2.559, 3.595, -8.296], [-8.976, 8.109, -8.292], [-3.824, 4.484, -8.278], [1.261, 4.475, -8.28], [-0.015, 3.595, -8.259], [-1.277, 4.474, -8.265], [-7.661, 6.33, -7.043], [-7.672, 9.918, -7.03], [-5.109, 6.328, -7.023], [-6.383, 9.036, -7.026], [-6.384, 5.428, -7.023], [-2.56, 2.689, -7.01], [-2.555, 6.311, -7.006], [-1.286, 1.786, -6.989], [-3.832, 5.417, -6.986], [1.267, 1.791, -6.988], [-0.012, 2.686, -6.989], [-1.281, 5.402, -6.982], [-7.658, 7.232, -5.747], [-5.108, 7.236, -5.743], [0.003, -0.008, -5.733], [-6.384, 8.139, -5.758], [-6.386, 4.528, -5.755], [-5.116, 3.616, -5.735], [-2.562, 3.609, -5.723], [-8.941, 8.12, -5.738], [-1.281, 0.887, -5.735], [-0.008, 3.603, -5.715], [-3.839, 4.515, -5.734], [-1.287, 4.509, -5.729], [-7.662, 6.329, -4.475], [-6.385, 5.425, -4.467], [-6.385, 9.038, -4.469], [-7.666, 9.937, -4.467], [-5.113, 6.333, -4.469], [1.28, 1.806, -4.461], [-2.56, 6.326, -4.467], [-0.003, 2.701, -4.455], [-1.281, 5.422, -4.456], [-1.282, 1.804, -4.458], [-3.838, 5.426, -4.457], [-2.56, 2.706, -4.462], [-6.387, 8.13, -3.194], [-3.832, 4.517, -3.194], [-6.387, 4.517, -3.194], [-1.278, 4.517, -3.194], [-8.942, 8.13, -3.194], [-1.278, 0.903, -3.194], [-7.665, 7.227, -3.194], [-5.11, 3.613, -3.194], [-5.11, 7.227, -3.194], [-2.555, 3.613, -3.194], [-10.22, 7.227, -3.194], [0.0, 3.613, -3.194], [-7.665, 6.323, -1.916], [-2.555, 6.323, -1.916], [-5.11, 6.323, -1.916], [-2.555, 2.71, -1.916], [-7.665, 9.936, -1.916], [0.0, 2.71, -1.916], [-6.387, 9.033, -1.916], [-3.832, 5.42, -1.916], [-6.387, 5.42, -1.916], [-1.278, 5.42, -1.916], [1.278, 1.807, -1.916], [-1.278, 1.807, -1.916], [-6.387, 8.13, -0.639], [-3.832, 4.517, -0.639], [-6.387, 4.517, -0.639], [-1.278, 4.517, -0.639], [-8.942, 8.13, -0.639], [-1.278, 0.903, -0.639], [-7.665, 7.227, -0.639], [-5.11, 3.613, -0.639], [-5.11, 7.227, -0.639], [-2.555, 3.613, -0.639], [0.0, 0.0, -0.639], [0.0, 3.613, -0.639], [-7.665, 6.323, 0.639], [-2.555, 6.323, 0.639], [-5.11, 6.323, 0.639], [-2.555, 2.71, 0.639], [-7.665, 9.936, 0.639], [0.0, 2.71, 0.639], [-6.387, 9.033, 0.639], [-3.832, 5.42, 0.639], [-6.387, 5.42, 0.639], [-1.278, 5.42, 0.639], [-8.942, 9.033, 0.639], [-1.278, 1.807, 0.639], [-6.387, 8.13, 1.916], [-3.832, 4.517, 1.916], [-6.387, 4.517, 1.916], [-1.278, 4.517, 1.916], [-8.942, 8.13, 1.916], [-1.278, 0.903, 1.916], [-7.665, 7.227, 1.916], [-5.11, 3.613, 1.916], [-5.11, 7.227, 1.916], [-2.555, 3.613, 1.916], [-10.22, 7.227, 1.916], [0.0, 3.613, 1.916], [-7.665, 6.323, 3.194], [-2.555, 6.323, 3.194], [-5.11, 6.323, 3.194], [-2.555, 2.71, 3.194], [-7.665, 9.936, 3.194], [0.0, 2.71, 3.194], [-6.387, 9.033, 3.194], [-3.832, 5.42, 3.194], [-6.387, 5.42, 3.194], [-1.278, 5.42, 3.194], [1.278, 1.807, 3.194], [-1.278, 1.807, 3.194], [-6.387, 8.124, 4.457], [-0.002, 3.617, 4.457], [-8.943, 8.124, 4.462], [-1.278, 0.9, 4.462], [0.001, -0.001, 4.455], [-7.664, 7.223, 4.457], [-5.109, 7.221, 4.462], [-1.277, 4.522, 4.467], [-6.392, 4.516, 4.467], [-3.83, 4.518, 4.472], [-2.552, 3.618, 4.468], [-5.111, 3.618, 4.469], [-7.668, 9.934, 5.731], [-0.001, 2.704, 5.729], [-6.387, 9.026, 5.719], [-5.111, 6.308, 5.741], [-7.661, 6.311, 5.734], [-1.279, 1.806, 5.73], [1.28, 1.8, 5.728], [-2.55, 2.721, 5.757], [-6.387, 5.406, 5.738], [-1.275, 5.432, 5.74], [-3.823, 5.421, 5.748], [-2.553, 6.333, 5.757], [0.002, -0.011, 6.984], [-6.385, 8.111, 6.991], [0.005, 3.612, 6.979], [-1.275, 0.897, 7.006], [-5.118, 7.202, 6.999], [-7.662, 7.21, 6.992], [-8.941, 8.111, 7.015], [-1.266, 4.533, 7.023], [-2.54, 3.631, 7.025], [-3.837, 8.106, 7.034], [-5.102, 3.613, 7.03], [-3.826, 4.522, 7.047], [-7.659, 9.894, 8.258], [-6.398, 9.018, 8.258], [0.007, 2.682, 8.269], [-7.677, 6.282, 8.284], [-6.418, 5.394, 8.297], [1.274, 1.797, 8.292], [-1.264, 1.811, 8.298], [-5.144, 6.286, 8.298], [-1.254, 5.468, 8.322], [-2.539, 2.724, 8.321], [-3.832, 5.444, 8.335], [-2.555, 6.342, 8.336], [0.018, 3.684, 9.401], [0.014, 0.008, 9.427], [-6.432, 8.117, 9.475], [1.317, 4.446, 9.486], [-1.229, 4.498, 9.489], [-5.19, 7.255, 9.503], [-7.646, 7.237, 9.513], [-2.515, 3.727, 9.523], [-8.938, 8.107, 9.566], [-5.118, 3.686, 9.579], [-3.844, 4.556, 9.629], [-3.909, 8.077, 9.653], [-7.469, 8.758, 11.329], [-4.0, 6.473, 11.347], [-0.217, 0.978, 11.398], [-6.988, 5.807, 11.406], [-0.725, 3.995, 11.493], [-3.64, 3.438, 11.503], [1.038, 2.781, 12.211], [-5.765, 7.622, 12.215], [-8.737, 6.98, 12.227], [-1.935, 2.171, 12.257], [-2.354, 5.248, 12.275], [-5.325, 4.644, 12.279], [-7.684, 10.321, 13.136], [-7.261, 7.345, 13.18], [-4.28, 7.931, 13.202], [-3.843, 4.93, 13.223], [-0.438, 2.475, 13.229], [-0.862, 5.505, 13.252], [-5.979, 9.134, 13.936], [-5.562, 6.13, 13.943], [0.844, 4.287, 13.966], [-8.95, 8.523, 13.968], [-2.582, 6.727, 13.984], [-2.142, 3.702, 13.986], [-3.85, 4.913, 15.796], [-0.868, 5.51, 15.802], [-7.252, 7.32, 15.796], [-4.275, 7.925, 15.796], [-0.442, 2.494, 15.805], [-7.677, 10.326, 15.799], [-5.552, 6.116, 16.537], [-2.574, 6.716, 16.538], [-8.956, 8.519, 16.537], [-5.977, 9.124, 16.536], [-2.148, 3.703, 16.541], [0.835, 4.302, 16.539], [-5.34, 4.607, 17.556], [-2.36, 5.208, 17.559], [-8.744, 7.015, 17.557], [-5.764, 7.619, 17.556], [-1.933, 2.195, 17.562], [1.05, 2.798, 17.559], [-4.061, 6.414, 18.295], [-3.636, 3.401, 18.295], [-7.466, 8.822, 18.295], [-7.041, 5.812, 18.295], [-0.655, 4.002, 18.296], [-0.228, 0.99, 18.296], [-5.765, 7.618, 20.126], [-5.337, 4.603, 20.126], [1.048, 2.802, 20.131], [-8.748, 7.018, 20.128], [-2.356, 5.205, 20.128], [-1.93, 2.197, 20.13], [-7.044, 5.809, 20.864], [-4.061, 6.406, 20.864], [-0.23, 0.995, 20.876], [-7.47, 8.824, 20.869], [-3.635, 3.395, 20.869], [-0.654, 4.002, 20.875], [-5.552, 6.107, 21.882], [-2.571, 6.705, 21.886], [-8.963, 8.525, 21.892], [-5.98, 9.126, 21.886], [-2.144, 3.698, 21.89], [0.837, 4.309, 21.893], [-7.257, 7.32, 22.615], [-4.273, 7.914, 22.615], [-0.441, 2.507, 22.636], [-7.684, 10.333, 22.63], [-3.846, 4.897, 22.624], [-0.865, 5.507, 22.632]]}, "structure_relaxed_in_r2scan": {"lattice_angstrom": [[2.555, 3.613, 0.0], [-10.22, 7.227, 0.0], [-0.856, -1.201, 38.458]], "species": ["Mo", "Mo", "Mo", "Mo", "Mo", "Mo", "B", "B", "B", "B", "B", "B", "B", "B", "B", "B", "B", "B", "Mo", "Mo", "Mo", "Mo", "Mo", "Mo", "N", "N", "B", "N", "B", "B", "B", "N", "N", "N", "B", "B", "N", "B", "N", "B", "B", "B", "B", "N", "N", "N", "B", "N", "N", "N", "N", "B", "B", "N", "N", "B", "B", "B", "N", "B", "B", "B", "B", "N", "N", "B", "B", "N", "N", "B", "N", "N", "N", "B", "B", "N", "N", "B", "N", "N", "B", "B", "B", "N", "N", "N", "N", "N", "N", "N", "B", "B", "B", "B", "B", "B", "N", "N", "N", "N", "N", "N", "B", "B", "B", "B", "B", "B", "N", "N", "N", "N", "N", "N", "B", "B", "B", "B", "B", "B", "N", "N", "N", "N", "N", "N", "B", "B", "B", "B", "B", "B", "N", "N", "N", "N", "N", "N", "B", "B", "B", "B", "B", "B", "N", "N", "N", "N", "N", "N", "B", "B", "B", "B", "B", "B", "N", "B", "N", "N", "B", "B", "B", "N", "N", "N", "B", "B", "N", "N", "B", "N", "N", "B", "B", "N", "B", "B", "B", "N", "B", "N", "B", "N", "B", "B", "N", "N", "B", "N", "B", "N", "N", "B", "N", "N", "B", "B", "B", "N", "B", "N", "B", "N", "B", "B", "N", "N", "N", "B", "B", "B", "N", "B", "N", "N", "Mo", "Mo", "Mo", "Mo", "Mo", "Mo", "B", "B", "B", "B", "B", "B", "B", "B", "B", "B", "B", "B", "Mo", "Mo", "Mo", "Mo", "Mo", "Mo", "Mo", "Mo", "Mo", "Mo", "Mo", "Mo", "B", "B", "B", "B", "B", "B", "B", "B", "B", "B", "B", "B", "Mo", "Mo", "Mo", "Mo", "Mo", "Mo", "Mo", "Mo", "Mo", "Mo", "Mo", "Mo", "B", "B", "B", "B", "B", "B", "B", "B", "B", "B", "B", "B", "Mo", "Mo", "Mo", "Mo", "Mo", "Mo"], "cartesian_positions_angstrom": [[-4.697, 7.351, -14.045], [-4.273, 4.321, -14.008], [-8.109, 9.771, -14.009], [-7.685, 6.768, -14.022], [-0.86, 1.967, -13.99], [-1.289, 4.948, -13.946], [-6.406, 8.568, -13.308], [-5.988, 5.54, -13.288], [-2.561, 3.146, -13.206], [-3.018, 6.138, -13.228], [-9.379, 7.98, -13.225], [0.434, 3.76, -13.191], [-6.584, 10.105, -12.302], [-6.204, 7.105, -12.312], [-3.236, 7.656, -12.276], [0.211, 5.244, -12.223], [-2.801, 4.635, -12.216], [0.644, 2.244, -12.243], [-4.58, 5.869, -11.572], [-4.937, 8.889, -11.556], [-1.546, 6.471, -11.456], [1.973, 4.066, -11.472], [-1.039, 3.394, -11.404], [-7.823, 8.34, -11.431], [-7.747, 9.895, -9.652], [-7.663, 6.342, -9.611], [-6.4, 9.124, -9.566], [-2.553, 2.683, -9.553], [-6.335, 5.548, -9.512], [-1.274, 1.831, -9.52], [1.18, 1.858, -9.513], [-2.506, 6.258, -9.494], [-5.044, 6.303, -9.495], [-0.056, 2.715, -9.496], [-1.252, 5.437, -9.45], [-3.794, 5.503, -9.411], [-6.393, 8.15, -8.344], [-7.671, 7.26, -8.345], [-6.374, 4.536, -8.335], [-5.089, 7.278, -8.323], [-5.095, 3.629, -8.313], [-0.036, -0.009, -8.302], [-2.552, 3.605, -8.308], [-8.978, 8.104, -8.319], [-3.82, 4.494, -8.292], [1.267, 4.486, -8.286], [-0.012, 3.607, -8.278], [-1.271, 4.483, -8.272], [-7.662, 6.336, -7.054], [-7.678, 9.916, -7.04], [-5.105, 6.338, -7.027], [-6.385, 9.046, -7.043], [-6.378, 5.44, -7.032], [-2.556, 2.697, -7.017], [-2.557, 6.325, -7.014], [-1.284, 1.794, -7.005], [-3.831, 5.427, -7.006], [1.26, 1.793, -7.016], [-0.006, 2.695, -6.996], [-1.28, 5.416, -7.0], [-7.666, 7.222, -5.759], [-5.109, 7.231, -5.756], [-0.004, -0.015, -5.751], [-6.39, 8.133, -5.765], [-6.386, 4.522, -5.755], [-5.107, 3.617, -5.746], [-2.558, 3.6, -5.742], [-8.948, 8.117, -5.75], [-1.278, 0.885, -5.739], [-0.004, 3.6, -5.73], [-3.827, 4.516, -5.743], [-1.285, 4.503, -5.736], [-7.662, 6.325, -4.474], [-6.385, 5.424, -4.474], [-6.386, 9.035, -4.477], [-7.671, 9.929, -4.475], [-5.106, 6.327, -4.473], [1.273, 1.798, -4.468], [-2.558, 6.326, -4.467], [-0.002, 2.7, -4.46], [-1.283, 5.416, -4.467], [-1.28, 1.798, -4.467], [-3.831, 5.419, -4.469], [-2.558, 2.702, -4.465], [-6.387, 8.13, -3.194], [-3.832, 4.517, -3.194], [-6.387, 4.517, -3.194], [-1.278, 4.517, -3.194], [-8.942, 8.13, -3.194], [-1.278, 0.903, -3.194], [-7.665, 7.227, -3.194], [-5.11, 3.613, -3.194], [-5.11, 7.227, -3.194], [-2.555, 3.613, -3.194], [-10.22, 7.227, -3.194], [0.0, 3.613, -3.194], [-7.665, 6.323, -1.916], [-2.555, 6.323, -1.916], [-5.11, 6.323, -1.916], [-2.555, 2.71, -1.916], [-7.665, 9.936, -1.916], [0.0, 2.71, -1.916], [-6.387, 9.033, -1.916], [-3.832, 5.42, -1.916], [-6.387, 5.42, -1.916], [-1.278, 5.42, -1.916], [1.278, 1.807, -1.916], [-1.278, 1.807, -1.916], [-6.387, 8.13, -0.639], [-3.832, 4.517, -0.639], [-6.387, 4.517, -0.639], [-1.278, 4.517, -0.639], [-8.942, 8.13, -0.639], [-1.278, 0.903, -0.639], [-7.665, 7.227, -0.639], [-5.11, 3.613, -0.639], [-5.11, 7.227, -0.639], [-2.555, 3.613, -0.639], [0.0, 0.0, -0.639], [0.0, 3.613, -0.639], [-7.665, 6.323, 0.639], [-2.555, 6.323, 0.639], [-5.11, 6.323, 0.639], [-2.555, 2.71, 0.639], [-7.665, 9.936, 0.639], [0.0, 2.71, 0.639], [-6.387, 9.033, 0.639], [-3.832, 5.42, 0.639], [-6.387, 5.42, 0.639], [-1.278, 5.42, 0.639], [-8.942, 9.033, 0.639], [-1.278, 1.807, 0.639], [-6.387, 8.13, 1.916], [-3.832, 4.517, 1.916], [-6.387, 4.517, 1.916], [-1.278, 4.517, 1.916], [-8.942, 8.13, 1.916], [-1.278, 0.903, 1.916], [-7.665, 7.227, 1.916], [-5.11, 3.613, 1.916], [-5.11, 7.227, 1.916], [-2.555, 3.613, 1.916], [-10.22, 7.227, 1.916], [0.0, 3.613, 1.916], [-7.665, 6.323, 3.194], [-2.555, 6.323, 3.194], [-5.11, 6.323, 3.194], [-2.555, 2.71, 3.194], [-7.665, 9.936, 3.194], [0.0, 2.71, 3.194], [-6.387, 9.033, 3.194], [-3.832, 5.42, 3.194], [-6.387, 5.42, 3.194], [-1.278, 5.42, 3.194], [1.278, 1.807, 3.194], [-1.278, 1.807, 3.194], [-6.386, 8.124, 4.463], [0.0, 3.61, 4.47], [-8.941, 8.128, 4.469], [-1.28, 0.902, 4.464], [0.0, -0.001, 4.463], [-7.665, 7.222, 4.463], [-5.112, 7.221, 4.467], [-1.273, 4.519, 4.471], [-6.389, 4.51, 4.476], [-3.831, 4.518, 4.479], [-2.551, 3.619, 4.471], [-5.108, 3.613, 4.476], [-7.662, 9.929, 5.73], [0.001, 2.709, 5.746], [-6.386, 9.025, 5.73], [-5.112, 6.314, 5.748], [-7.661, 6.312, 5.737], [-1.276, 1.804, 5.744], [1.281, 1.803, 5.742], [-2.55, 2.719, 5.75], [-6.39, 5.411, 5.75], [-1.273, 5.427, 5.751], [-3.835, 5.414, 5.764], [-2.559, 6.327, 5.766], [0.004, -0.006, 6.997], [-6.388, 8.11, 6.989], [0.005, 3.621, 7.009], [-1.273, 0.901, 7.009], [-5.122, 7.211, 7.017], [-7.668, 7.214, 7.009], [-8.937, 8.119, 7.011], [-1.27, 4.534, 7.02], [-2.54, 3.632, 7.03], [-3.839, 8.11, 7.044], [-5.106, 3.617, 7.051], [-3.83, 4.521, 7.053], [-7.648, 9.898, 8.26], [-6.395, 9.021, 8.27], [0.02, 2.679, 8.286], [-7.672, 6.285, 8.284], [-6.422, 5.412, 8.304], [1.288, 1.793, 8.308], [-1.254, 1.811, 8.309], [-5.143, 6.288, 8.328], [-1.254, 5.458, 8.33], [-2.539, 2.716, 8.326], [-3.835, 5.435, 8.351], [-2.564, 6.329, 8.348], [0.038, 3.685, 9.413], [0.026, -0.002, 9.453], [-6.437, 8.135, 9.487], [1.328, 4.441, 9.482], [-1.212, 4.486, 9.495], [-5.208, 7.277, 9.515], [-7.656, 7.249, 9.523], [-2.492, 3.72, 9.503], [-8.939, 8.1, 9.552], [-5.114, 3.685, 9.57], [-3.82, 4.502, 9.611], [-3.913, 8.072, 9.673], [-7.441, 8.831, 11.385], [-3.971, 6.595, 11.453], [-0.268, 1.046, 11.437], [-6.998, 5.87, 11.49], [-0.736, 4.069, 11.574], [-3.655, 3.508, 11.566], [1.035, 2.834, 12.213], [-5.762, 7.69, 12.248], [-8.748, 7.045, 12.224], [-1.943, 2.241, 12.266], [-2.367, 5.321, 12.32], [-5.31, 4.72, 12.326], [-7.689, 10.372, 13.136], [-7.273, 7.399, 13.21], [-4.278, 7.987, 13.269], [-3.84, 4.976, 13.273], [-0.434, 2.528, 13.226], [-0.86, 5.564, 13.302], [-5.981, 9.194, 13.986], [-5.565, 6.191, 14.006], [0.842, 4.35, 14.013], [-8.954, 8.58, 14.012], [-2.579, 6.778, 14.057], [-2.146, 3.746, 14.042], [-3.848, 4.967, 15.827], [-0.867, 5.563, 15.823], [-7.262, 7.369, 15.818], [-4.28, 7.982, 15.827], [-0.444, 2.554, 15.822], [-7.685, 10.38, 15.814], [-5.554, 6.167, 16.565], [-2.576, 6.77, 16.577], [-8.961, 8.574, 16.56], [-5.984, 9.179, 16.561], [-2.151, 3.756, 16.576], [0.836, 4.354, 16.572], [-5.342, 4.662, 17.582], [-2.36, 5.262, 17.587], [-8.749, 7.069, 17.574], [-5.77, 7.671, 17.575], [-1.933, 2.248, 17.583], [1.047, 2.849, 17.58], [-4.066, 6.467, 18.327], [-3.639, 3.45, 18.325], [-7.47, 8.872, 18.322], [-7.046, 5.865, 18.32], [-0.656, 4.053, 18.323], [-0.232, 1.044, 18.326], [-5.768, 7.666, 20.141], [-5.34, 4.651, 20.146], [1.045, 2.852, 20.151], [-8.752, 7.068, 20.144], [-2.358, 5.254, 20.156], [-1.936, 2.245, 20.15], [-7.045, 5.86, 20.88], [-4.063, 6.454, 20.884], [-0.234, 1.046, 20.893], [-7.472, 8.876, 20.883], [-3.637, 3.444, 20.897], [-0.657, 4.051, 20.901], [-5.555, 6.152, 21.892], [-2.572, 6.755, 21.905], [-8.965, 8.576, 21.897], [-5.982, 9.174, 21.893], [-2.146, 3.748, 21.914], [0.833, 4.357, 21.909], [-7.261, 7.368, 22.633], [-4.279, 7.954, 22.631], [-0.444, 2.553, 22.663], [-7.687, 10.384, 22.649], [-3.851, 4.942, 22.652], [-0.866, 5.556, 22.667]]}}, {"contact_face": "(001)", "contact_strains_percent": [0.4, -5.3], "area_angstrom2": 55.4, "formula": "B126Mo36N90", "electron_barrier_eV": 3.25, "hole_barrier_eV": 2.53, "interface_energy_J_per_m2": 4.31, "k_mesh": [4, 4, 1], "largest_force_eV_per_angstrom": 0.306, "relaxation_settled": true, "thickest_mixed_layer_angstrom": 0.0, "contact_atoms": 72, "contact_atoms_over_3.6_angstrom_from_the_semiconductors": 48, "structure_from_the_learned_potential": {"lattice_angstrom": [[5.11, 3.613, 0.0], [-5.11, 7.227, 0.0], [3.841, -0.904, 32.972]], "species": ["Mo", "Mo", "Mo", "Mo", "Mo", "Mo", "B", "B", "B", "B", "B", "B", "B", "B", "B", "B", "B", "B", "Mo", "Mo", "Mo", "Mo", "Mo", "Mo", "B", "N", "N", "N", "B", "N", "N", "N", "B", "B", "B", "B", "B", "N", "N", "B", "B", "B", "N", "B", "B", "N", "N", "N", "N", "B", "N", "N", "N", "B", "N", "N", "B", "B", "B", "B", "B", "B", "N", "B", "B", "N", "B", "N", "N", "N", "B", "N", "B", "B", "B", "B", "N", "N", "N", "N", "B", "B", "N", "N", "N", "N", "N", "N", "N", "N", "B", "B", "B", "B", "B", "B", "N", "N", "N", "N", "N", "N", "B", "B", "B", "B", "B", "B", "N", "N", "N", "N", "N", "N", "B", "B", "B", "B", "B", "B", "N", "N", "N", "N", "N", "N", "B", "B", "B", "B", "B", "B", "N", "N", "N", "N", "N", "N", "B", "B", "B", "B", "B", "B", "N", "N", "N", "N", "N", "N", "B", "B", "B", "B", "B", "B", "N", "N", "N", "B", "N", "B", "B", "N", "B", "B", "N", "B", "B", "B", "N", "N", "N", "N", "B", "N", "B", "B", "B", "N", "N", "B", "N", "N", "B", "B", "N", "B", "B", "N", "N", "B", "B", "B", "B", "N", "N", "N", "B", "B", "N", "N", "N", "B", "Mo", "Mo", "Mo", "Mo", "Mo", "Mo", "B", "B", "B", "B", "B", "B", "B", "B", "B", "B", "B", "B", "Mo", "Mo", "Mo", "Mo", "Mo", "Mo", "Mo", "Mo", "Mo", "Mo", "Mo", "Mo", "B", "B", "B", "B", "B", "B", "B", "B", "B", "B", "B", "B", "Mo", "Mo", "Mo", "Mo", "Mo", "Mo"], "cartesian_positions_angstrom": [[-1.349, 8.321, -14.085], [2.055, 3.484, -14.068], [0.36, 5.914, -14.034], [-2.21, 4.091, -14.012], [-0.537, 1.667, -14.012], [-3.919, 6.5, -14.014], [-0.101, 3.777, -13.31], [-1.747, 6.226, -13.31], [1.6, 1.372, -13.304], [4.163, 3.175, -13.27], [2.475, 5.603, -13.257], [0.777, 8.01, -13.259], [0.727, 2.548, -12.351], [-2.622, 7.425, -12.344], [-0.083, 9.201, -12.318], [-0.92, 5.001, -12.306], [1.64, 6.831, -12.274], [3.324, 4.379, -12.268], [1.185, 4.667, -11.646], [2.818, 2.273, -11.56], [-0.462, 7.127, -11.525], [-2.995, 5.386, -11.528], [0.317, 0.395, -11.454], [-1.347, 2.872, -11.41], [1.267, 1.857, -9.589], [-0.027, 6.27, -9.566], [-0.031, 2.714, -9.545], [0.022, 9.965, -9.547], [1.293, 5.469, -9.515], [2.557, 2.668, -9.516], [-2.558, 6.215, -9.533], [2.601, 6.266, -9.516], [-1.252, 9.109, -9.531], [-3.859, 5.467, -9.466], [-1.296, 5.512, -9.384], [-1.252, 1.888, -9.368], [-2.561, 7.239, -8.336], [1.282, 0.896, -8.321], [-1.274, 8.115, -8.324], [2.553, 3.609, -8.311], [0.01, 3.631, -8.298], [-2.552, 3.614, -8.298], [1.284, 4.511, -8.286], [0.02, -0.003, -8.297], [-0.008, 7.224, -8.299], [-1.274, 4.495, -8.286], [3.842, 4.478, -8.282], [1.263, 8.094, -8.29], [-2.554, 6.324, -7.029], [1.274, 1.805, -7.021], [2.545, 2.707, -7.02], [-0.002, 2.714, -7.02], [-0.001, 9.928, -7.019], [-1.283, 9.037, -7.018], [2.559, 6.322, -7.014], [-0.004, 6.326, -7.015], [1.279, 5.425, -7.0], [-3.835, 5.419, -7.003], [-1.276, 5.43, -6.987], [-1.273, 1.805, -6.986], [-2.56, 7.227, -5.743], [2.557, 3.609, -5.738], [1.276, 0.903, -5.748], [0.003, -0.003, -5.743], [-0.002, 3.612, -5.735], [-1.282, 8.125, -5.755], [-2.558, 3.607, -5.732], [3.833, 4.513, -5.734], [-1.285, 4.513, -5.741], [1.276, 4.508, -5.746], [0.0, 7.229, -5.735], [1.279, 8.128, -5.74], [-1.273, 9.028, -4.468], [1.281, 1.806, -4.465], [-1.28, 1.808, -4.458], [-3.833, 5.418, -4.462], [2.559, 2.704, -4.47], [0.001, 9.935, -4.471], [-2.556, 6.319, -4.471], [0.0, 2.705, -4.468], [1.272, 5.413, -4.466], [-1.278, 5.418, -4.462], [2.547, 6.316, -4.464], [-0.004, 6.32, -4.468], [1.278, 8.13, -3.194], [1.278, 0.903, -3.194], [3.832, 4.517, -3.194], [-1.278, 4.517, -3.194], [-1.278, 8.13, -3.194], [1.278, 4.517, -3.194], [-2.555, 7.227, -3.194], [2.555, 3.613, -3.194], [0.0, 3.613, -3.194], [0.0, 7.227, -3.194], [0.0, 10.84, -3.194], [-2.555, 3.613, -3.194], [-2.555, 6.323, -1.916], [2.555, 2.71, -1.916], [0.0, 2.71, -1.916], [0.0, 6.323, -1.916], [0.0, 9.936, -1.916], [2.555, 6.323, -1.916], [-1.278, 9.033, -1.916], [-1.278, 1.807, -1.916], [1.278, 5.42, -1.916], [1.278, 9.033, -1.916], [1.278, 1.807, -1.916], [-1.278, 5.42, -1.916], [-1.278, 8.13, -0.639], [3.832, 4.517, -0.639], [1.278, 4.517, -0.639], [1.278, 8.13, -0.639], [1.278, 0.903, -0.639], [-1.278, 4.517, -0.639], [0.0, 10.84, -0.639], [0.0, 3.613, -0.639], [-2.555, 3.613, -0.639], [-2.555, 7.227, -0.639], [2.555, 3.613, -0.639], [0.0, 7.227, -0.639], [0.0, 9.936, 0.639], [0.0, 2.71, 0.639], [2.555, 6.323, 0.639], [-2.555, 6.323, 0.639], [2.555, 2.71, 0.639], [0.0, 6.323, 0.639], [1.278, 1.807, 0.639], [1.278, 5.42, 0.639], [-1.278, 5.42, 0.639], [-1.278, 9.033, 0.639], [3.832, 5.42, 0.639], [1.278, 9.033, 0.639], [1.278, 0.903, 1.916], [1.278, 4.517, 1.916], [-1.278, 4.517, 1.916], [-1.278, 8.13, 1.916], [3.832, 4.517, 1.916], [1.278, 8.13, 1.916], [2.555, 3.613, 1.916], [2.555, 7.227, 1.916], [0.0, 7.227, 1.916], [0.0, 10.84, 1.916], [0.0, 3.613, 1.916], [-2.555, 7.227, 1.916], [2.555, 2.71, 3.194], [2.555, 6.323, 3.194], [0.0, 6.323, 3.194], [0.0, 9.936, 3.194], [0.0, 2.71, 3.194], [-2.555, 6.323, 3.194], [3.832, 5.42, 3.194], [-1.278, 5.42, 3.194], [-3.832, 5.42, 3.194], [1.278, 1.807, 3.194], [1.278, 5.42, 3.194], [-1.278, 9.033, 3.194], [1.275, 0.897, 4.47], [3.831, 4.513, 4.468], [1.282, 4.512, 4.469], [2.557, 3.61, 4.46], [-1.275, 8.125, 4.468], [0.001, -0.005, 4.464], [-0.0, 3.617, 4.458], [1.275, 8.126, 4.476], [-2.554, 7.225, 4.463], [0.003, 7.219, 4.466], [-1.283, 4.512, 4.476], [-2.56, 3.612, 4.471], [-1.277, 9.038, 5.714], [-1.276, 1.814, 5.718], [-0.005, 2.712, 5.736], [2.552, 2.712, 5.741], [-0.002, 6.316, 5.744], [0.006, 9.933, 5.745], [1.276, 1.81, 5.729], [-2.56, 6.329, 5.746], [1.272, 5.418, 5.73], [-1.285, 5.424, 5.74], [-3.825, 5.418, 5.749], [2.554, 6.32, 5.752], [-1.27, 8.101, 7.009], [0.012, 7.228, 7.025], [3.833, 4.5, 7.016], [1.254, 4.483, 7.017], [-0.016, 3.613, 7.021], [0.005, 0.022, 7.019], [1.278, 0.902, 7.016], [2.553, 3.623, 7.024], [-2.558, 7.233, 7.039], [1.277, 8.124, 7.047], [-1.276, 4.51, 7.046], [-2.563, 3.631, 7.058], [-1.255, 9.128, 8.086], [-1.301, 1.904, 8.112], [1.251, 5.473, 8.191], [-2.556, 6.29, 8.242], [2.549, 6.224, 8.254], [2.597, 2.66, 8.241], [1.289, 1.862, 8.245], [-1.256, 5.502, 8.254], [0.02, 6.356, 8.274], [-0.034, 9.948, 8.266], [-0.032, 2.665, 8.286], [-3.847, 5.477, 8.311], [3.768, 2.878, 10.132], [0.326, 7.623, 10.176], [2.121, 5.39, 10.248], [-0.454, 3.514, 10.25], [-2.283, 5.89, 10.285], [1.196, 1.058, 10.367], [-1.777, 7.994, 10.989], [1.648, 3.219, 10.996], [-0.909, 1.39, 11.028], [-0.075, 5.589, 11.04], [-2.615, 3.813, 11.064], [-4.377, 6.162, 11.067], [2.486, 1.991, 11.98], [0.785, 4.398, 11.982], [-0.937, 6.79, 11.994], [-3.502, 4.986, 12.026], [-1.737, 2.613, 12.033], [-0.09, 0.166, 12.033], [-0.525, 8.895, 12.731], [1.204, 6.5, 12.734], [2.911, 4.093, 12.732], [0.37, 2.298, 12.756], [-3.047, 7.097, 12.788], [-1.341, 4.706, 12.808], [-0.081, 0.175, 14.596], [-3.493, 4.99, 14.599], [-1.784, 2.581, 14.599], [2.486, 1.991, 14.598], [-0.916, 6.812, 14.606], [0.791, 4.402, 14.599], [-0.503, 8.913, 15.337], [1.205, 6.501, 15.342], [2.91, 4.09, 15.338], [-3.058, 7.105, 15.33], [-1.35, 4.692, 15.325], [0.351, 2.285, 15.328], [-4.336, 6.2, 16.36], [-2.629, 3.789, 16.364], [-0.926, 1.382, 16.362], [-1.779, 8.012, 16.367], [-0.07, 5.598, 16.363], [1.633, 3.188, 16.364], [3.754, 2.886, 17.104], [0.343, 7.703, 17.101], [2.052, 5.292, 17.101], [1.206, 1.086, 17.092], [-2.196, 5.905, 17.084], [-0.49, 3.497, 17.089]]}, "structure_relaxed_in_r2scan": {"lattice_angstrom": [[5.11, 3.613, 0.0], [-5.11, 7.227, 0.0], [3.844, -0.889, 32.972]], "species": ["Mo", "Mo", "Mo", "Mo", "Mo", "Mo", "B", "B", "B", "B", "B", "B", "B", "B", "B", "B", "B", "B", "Mo", "Mo", "Mo", "Mo", "Mo", "Mo", "B", "N", "N", "N", "B", "N", "N", "N", "B", "B", "B", "B", "B", "N", "N", "B", "B", "B", "N", "B", "B", "N", "N", "N", "N", "B", "N", "N", "N", "B", "N", "N", "B", "B", "B", "B", "B", "B", "N", "B", "B", "N", "B", "N", "N", "N", "B", "N", "B", "B", "B", "B", "N", "N", "N", "N", "B", "B", "N", "N", "N", "N", "N", "N", "N", "N", "B", "B", "B", "B", "B", "B", "N", "N", "N", "N", "N", "N", "B", "B", "B", "B", "B", "B", "N", "N", "N", "N", "N", "N", "B", "B", "B", "B", "B", "B", "N", "N", "N", "N", "N", "N", "B", "B", "B", "B", "B", "B", "N", "N", "N", "N", "N", "N", "B", "B", "B", "B", "B", "B", "N", "N", "N", "N", "N", "N", "B", "B", "B", "B", "B", "B", "N", "N", "N", "B", "N", "B", "B", "N", "B", "B", "N", "B", "B", "B", "N", "N", "N", "N", "B", "N", "B", "B", "B", "N", "N", "B", "N", "N", "B", "B", "N", "B", "B", "N", "N", "B", "B", "B", "B", "N", "N", "N", "B", "B", "N", "N", "N", "B", "Mo", "Mo", "Mo", "Mo", "Mo", "Mo", "B", "B", "B", "B", "B", "B", "B", "B", "B", "B", "B", "B", "Mo", "Mo", "Mo", "Mo", "Mo", "Mo", "Mo", "Mo", "Mo", "Mo", "Mo", "Mo", "B", "B", "B", "B", "B", "B", "B", "B", "B", "B", "B", "B", "Mo", "Mo", "Mo", "Mo", "Mo", "Mo"], "cartesian_positions_angstrom": [[-1.398, 8.237, -14.109], [2.016, 3.423, -14.086], [0.312, 5.824, -14.065], [-2.264, 4.012, -14.048], [-0.584, 1.588, -14.052], [-3.953, 6.425, -14.053], [-0.158, 3.695, -13.35], [-1.784, 6.16, -13.312], [1.564, 1.301, -13.322], [4.122, 3.101, -13.291], [2.423, 5.522, -13.262], [0.733, 7.935, -13.278], [0.676, 2.474, -12.37], [-2.669, 7.358, -12.341], [-0.118, 9.129, -12.311], [-0.953, 4.931, -12.305], [1.586, 6.749, -12.274], [3.28, 4.312, -12.27], [1.129, 4.566, -11.67], [2.794, 2.206, -11.613], [-0.491, 7.058, -11.589], [-3.034, 5.314, -11.612], [0.283, 0.346, -11.539], [-1.429, 2.808, -11.491], [1.268, 1.869, -9.578], [-0.031, 6.291, -9.557], [-0.01, 2.736, -9.546], [0.012, 9.969, -9.544], [1.308, 5.508, -9.546], [2.56, 2.669, -9.549], [-2.563, 6.198, -9.556], [2.606, 6.292, -9.506], [-1.25, 9.118, -9.526], [-3.866, 5.492, -9.457], [-1.285, 5.532, -9.353], [-1.242, 1.912, -9.378], [-2.56, 7.25, -8.348], [1.283, 0.904, -8.332], [-1.269, 8.125, -8.326], [2.558, 3.626, -8.345], [0.015, 3.639, -8.308], [-2.55, 3.626, -8.307], [1.288, 4.52, -8.316], [0.018, 0.011, -8.309], [-0.009, 7.23, -8.302], [-1.269, 4.504, -8.281], [3.849, 4.496, -8.3], [1.26, 8.104, -8.302], [-2.548, 6.334, -7.028], [1.298, 1.819, -7.039], [2.564, 2.728, -7.035], [0.013, 2.71, -7.018], [0.008, 9.945, -7.015], [-1.275, 9.049, -7.028], [2.563, 6.332, -7.009], [0.007, 6.324, -7.01], [1.29, 5.424, -7.024], [-3.831, 5.427, -7.016], [-1.27, 5.438, -6.995], [-1.27, 1.816, -7.009], [-2.552, 7.241, -5.751], [2.56, 3.62, -5.754], [1.284, 0.916, -5.756], [0.009, 0.007, -5.743], [0.012, 3.612, -5.746], [-1.271, 8.139, -5.753], [-2.549, 3.619, -5.739], [3.839, 4.524, -5.746], [-1.268, 4.521, -5.741], [1.284, 4.52, -5.746], [0.004, 7.232, -5.744], [1.282, 8.133, -5.745], [-1.276, 9.038, -4.469], [1.285, 1.812, -4.47], [-1.276, 1.81, -4.465], [-3.827, 5.422, -4.468], [2.56, 2.718, -4.476], [0.006, 9.938, -4.469], [-2.554, 6.331, -4.474], [0.003, 2.71, -4.468], [1.28, 5.422, -4.467], [-1.276, 5.428, -4.464], [2.555, 6.326, -4.468], [0.005, 6.328, -4.469], [1.278, 8.13, -3.194], [1.278, 0.903, -3.194], [3.832, 4.517, -3.194], [-1.278, 4.517, -3.194], [-1.278, 8.13, -3.194], [1.278, 4.517, -3.194], [-2.555, 7.227, -3.194], [2.555, 3.613, -3.194], [0.0, 3.613, -3.194], [0.0, 7.227, -3.194], [0.0, 10.84, -3.194], [-2.555, 3.613, -3.194], [-2.555, 6.323, -1.916], [2.555, 2.71, -1.916], [0.0, 2.71, -1.916], [0.0, 6.323, -1.916], [0.0, 9.936, -1.916], [2.555, 6.323, -1.916], [-1.278, 9.033, -1.916], [-1.278, 1.807, -1.916], [1.278, 5.42, -1.916], [1.278, 9.033, -1.916], [1.278, 1.807, -1.916], [-1.278, 5.42, -1.916], [-1.278, 8.13, -0.639], [3.832, 4.517, -0.639], [1.278, 4.517, -0.639], [1.278, 8.13, -0.639], [1.278, 0.903, -0.639], [-1.278, 4.517, -0.639], [0.0, 10.84, -0.639], [0.0, 3.613, -0.639], [-2.555, 3.613, -0.639], [-2.555, 7.227, -0.639], [2.555, 3.613, -0.639], [0.0, 7.227, -0.639], [0.0, 9.936, 0.639], [0.0, 2.71, 0.639], [2.555, 6.323, 0.639], [-2.555, 6.323, 0.639], [2.555, 2.71, 0.639], [0.0, 6.323, 0.639], [1.278, 1.807, 0.639], [1.278, 5.42, 0.639], [-1.278, 5.42, 0.639], [-1.278, 9.033, 0.639], [3.832, 5.42, 0.639], [1.278, 9.033, 0.639], [1.278, 0.903, 1.916], [1.278, 4.517, 1.916], [-1.278, 4.517, 1.916], [-1.278, 8.13, 1.916], [3.832, 4.517, 1.916], [1.278, 8.13, 1.916], [2.555, 3.613, 1.916], [2.555, 7.227, 1.916], [0.0, 7.227, 1.916], [0.0, 10.84, 1.916], [0.0, 3.613, 1.916], [-2.555, 7.227, 1.916], [2.555, 2.71, 3.194], [2.555, 6.323, 3.194], [0.0, 6.323, 3.194], [0.0, 9.936, 3.194], [0.0, 2.71, 3.194], [-2.555, 6.323, 3.194], [3.832, 5.42, 3.194], [-1.278, 5.42, 3.194], [-3.832, 5.42, 3.194], [1.278, 1.807, 3.194], [1.278, 5.42, 3.194], [-1.278, 9.033, 3.194], [1.288, 0.902, 4.467], [3.839, 4.514, 4.465], [1.275, 4.512, 4.461], [2.556, 3.616, 4.464], [-1.278, 8.126, 4.464], [0.013, 0.001, 4.468], [0.0, 3.608, 4.472], [1.284, 8.128, 4.472], [-2.552, 7.22, 4.476], [0.004, 7.228, 4.468], [-1.272, 4.515, 4.472], [-2.551, 3.616, 4.475], [-1.267, 9.034, 5.726], [-1.273, 1.818, 5.718], [0.004, 2.702, 5.74], [2.565, 2.709, 5.731], [0.009, 6.32, 5.734], [0.01, 9.937, 5.739], [1.289, 1.804, 5.745], [-2.55, 6.324, 5.755], [1.278, 5.414, 5.736], [-1.274, 5.425, 5.746], [-3.82, 5.423, 5.752], [2.557, 6.323, 5.754], [-1.256, 8.104, 7.019], [0.022, 7.228, 7.028], [3.842, 4.501, 7.004], [1.267, 4.482, 7.024], [-0.004, 3.609, 7.03], [0.017, 0.022, 7.034], [1.294, 0.897, 7.033], [2.567, 3.616, 7.031], [-2.546, 7.229, 7.063], [1.284, 8.129, 7.047], [-1.268, 4.5, 7.042], [-2.563, 3.631, 7.071], [-1.241, 9.136, 8.092], [-1.282, 1.91, 8.082], [1.248, 5.486, 8.178], [-2.542, 6.276, 8.268], [2.551, 6.194, 8.279], [2.607, 2.668, 8.233], [1.309, 1.882, 8.265], [-1.245, 5.49, 8.249], [0.017, 6.349, 8.266], [-0.007, 9.95, 8.269], [-0.027, 2.669, 8.284], [-3.833, 5.477, 8.296], [3.691, 2.825, 10.214], [0.295, 7.583, 10.26], [2.087, 5.324, 10.338], [-0.482, 3.462, 10.304], [-2.302, 5.828, 10.334], [1.138, 0.967, 10.393], [-1.819, 7.935, 10.986], [1.596, 3.149, 10.998], [-0.94, 1.331, 11.026], [-0.105, 5.53, 11.035], [-2.66, 3.757, 11.06], [-4.42, 6.102, 11.091], [2.435, 1.92, 11.982], [0.744, 4.335, 12.001], [-0.978, 6.729, 12.012], [-3.534, 4.926, 12.042], [-1.771, 2.562, 12.033], [-0.146, 0.096, 12.069], [-0.571, 8.828, 12.775], [1.17, 6.441, 12.775], [2.862, 4.025, 12.77], [0.323, 2.224, 12.785], [-3.083, 7.05, 12.809], [-1.387, 4.638, 12.829], [-0.114, 0.121, 14.589], [-3.528, 4.933, 14.584], [-1.826, 2.521, 14.582], [2.44, 1.924, 14.579], [-0.968, 6.737, 14.589], [0.743, 4.335, 14.588], [-0.547, 8.85, 15.331], [1.16, 6.44, 15.335], [2.87, 4.027, 15.333], [-3.099, 7.041, 15.338], [-1.394, 4.629, 15.334], [0.311, 2.228, 15.333], [-4.38, 6.137, 16.357], [-2.676, 3.729, 16.359], [-0.964, 1.321, 16.361], [-1.822, 7.947, 16.359], [-0.112, 5.534, 16.36], [1.59, 3.127, 16.358], [3.715, 2.826, 17.108], [0.302, 7.642, 17.106], [2.016, 5.235, 17.109], [1.165, 1.025, 17.112], [-2.246, 5.834, 17.104], [-0.542, 3.429, 17.109]]}}, {"contact_face": "(001)", "contact_strains_percent": [2.0, -6.8], "area_angstrom2": 46.2, "formula": "B110Mo30N80", "electron_barrier_eV": 3.04, "hole_barrier_eV": 2.75, "interface_energy_J_per_m2": 3.99, "k_mesh": [6, 4, 1], "largest_force_eV_per_angstrom": 0.316, "relaxation_settled": true, "thickest_mixed_layer_angstrom": 0.0, "contact_atoms": 60, "contact_atoms_over_3.6_angstrom_from_the_semiconductors": 40, "structure_from_the_learned_potential": {"lattice_angstrom": [[2.555, 3.613, 0.0], [-7.665, 7.227, 0.0], [-2.814, 1.448, 34.097]], "species": ["Mo", "Mo", "Mo", "Mo", "Mo", "B", "B", "B", "B", "B", "B", "B", "B", "B", "B", "Mo", "Mo", "Mo", "Mo", "Mo", "N", "N", "N", "B", "B", "B", "N", "N", "B", "B", "N", "B", "B", "B", "N", "N", "B", "N", "N", "B", "N", "N", "B", "N", "N", "B", "N", "B", "B", "B", "B", "N", "N", "B", "B", "B", "B", "N", "N", "N", "B", "N", "B", "N", "B", "N", "N", "B", "B", "N", "N", "N", "N", "N", "N", "B", "B", "B", "B", "B", "N", "N", "N", "N", "N", "B", "B", "B", "B", "B", "N", "N", "N", "N", "N", "B", "B", "B", "B", "B", "N", "N", "N", "N", "N", "B", "B", "B", "B", "B", "N", "N", "N", "N", "N", "B", "B", "B", "B", "B", "N", "N", "N", "N", "N", "B", "B", "B", "B", "B", "N", "B", "N", "B", "N", "B", "B", "N", "B", "N", "N", "B", "N", "N", "B", "N", "B", "B", "N", "B", "N", "B", "B", "B", "B", "N", "N", "B", "N", "N", "B", "N", "N", "B", "N", "N", "B", "B", "B", "N", "B", "B", "N", "B", "N", "B", "B", "N", "N", "N", "Mo", "Mo", "Mo", "Mo", "Mo", "B", "B", "B", "B", "B", "B", "B", "B", "B", "B", "Mo", "Mo", "Mo", "Mo", "Mo", "Mo", "Mo", "Mo", "Mo", "Mo", "B", "B", "B", "B", "B", "B", "B", "B", "B", "B", "Mo", "Mo", "Mo", "Mo", "Mo"], "cartesian_positions_angstrom": [[-1.901, 7.586, -13.997], [-4.983, 6.875, -13.961], [-5.498, 9.749, -13.949], [-0.885, 1.838, -13.939], [-1.388, 4.694, -13.927], [-3.708, 8.667, -13.26], [-3.189, 5.782, -13.224], [-2.673, 2.89, -13.201], [-6.778, 7.954, -13.202], [0.414, 3.622, -13.168], [-6.511, 6.511, -12.281], [-3.455, 7.232, -12.263], [-2.928, 4.34, -12.238], [0.152, 5.052, -12.221], [0.65, 2.161, -12.212], [-4.77, 5.412, -11.511], [-1.676, 6.193, -11.468], [1.989, 3.962, -11.422], [-1.115, 3.216, -11.357], [-5.21, 8.338, -11.346], [-5.171, 9.899, -9.631], [-5.104, 6.365, -9.577], [-2.535, 2.66, -9.563], [-3.822, 9.12, -9.567], [1.216, 1.842, -9.509], [-1.252, 1.818, -9.487], [-2.507, 6.254, -9.487], [-0.036, 2.701, -9.48], [-3.815, 5.518, -9.477], [-1.254, 5.428, -9.422], [-3.822, 8.142, -8.337], [-5.106, 7.26, -8.313], [-2.53, 7.245, -8.312], [-2.549, 3.604, -8.312], [-3.823, 4.513, -8.311], [-6.413, 8.112, -8.296], [-0.012, -0.019, -8.286], [1.277, 4.467, -8.281], [-1.262, 4.473, -8.263], [-0.003, 3.593, -8.251], [-5.107, 6.336, -7.033], [-5.111, 9.922, -7.028], [-3.822, 9.036, -7.022], [-2.551, 6.335, -7.014], [-2.552, 2.706, -7.018], [-3.827, 5.436, -7.01], [0.001, 2.687, -6.989], [1.275, 1.793, -6.993], [-1.28, 1.794, -6.989], [-1.275, 5.42, -6.987], [-5.108, 7.227, -5.742], [-3.827, 8.123, -5.751], [-3.833, 4.517, -5.745], [-2.556, 3.611, -5.735], [-2.551, 7.227, -5.735], [-0.005, 3.594, -5.72], [0.001, -0.007, -5.742], [-6.392, 8.116, -5.736], [1.273, 4.492, -5.732], [-1.276, 4.504, -5.73], [-3.832, 9.028, -4.466], [-5.111, 6.32, -4.473], [-3.833, 5.418, -4.458], [-2.552, 2.702, -4.468], [-1.277, 1.794, -4.457], [-2.554, 6.319, -4.469], [-0.003, 2.697, -4.457], [1.279, 1.798, -4.456], [-1.276, 5.414, -4.457], [-5.112, 9.934, -4.48], [-3.832, 8.13, -3.194], [-1.278, 4.517, -3.194], [-3.832, 4.517, -3.194], [-6.387, 8.13, -3.194], [1.278, 4.517, -3.194], [-5.11, 7.227, -3.194], [-2.555, 3.613, -3.194], [-2.555, 7.227, -3.194], [-7.665, 7.227, -3.194], [0.0, 3.613, -3.194], [-5.11, 6.323, -1.916], [-2.555, 2.71, -1.916], [-2.555, 6.323, -1.916], [-5.11, 9.936, -1.916], [0.0, 2.71, -1.916], [-3.832, 9.033, -1.916], [-1.278, 5.42, -1.916], [-3.832, 5.42, -1.916], [-6.387, 9.033, -1.916], [-1.278, 1.807, -1.916], [-3.832, 8.13, -0.639], [-1.278, 4.517, -0.639], [-3.832, 4.517, -0.639], [-6.387, 8.13, -0.639], [1.278, 4.517, -0.639], [-5.11, 7.227, -0.639], [-2.555, 3.613, -0.639], [-2.555, 7.227, -0.639], [-7.665, 7.227, -0.639], [0.0, 3.613, -0.639], [-5.11, 6.323, 0.639], [-2.555, 2.71, 0.639], [-2.555, 6.323, 0.639], [-5.11, 9.936, 0.639], [0.0, 2.71, 0.639], [-3.832, 9.033, 0.639], [-1.278, 5.42, 0.639], [-3.832, 5.42, 0.639], [-6.387, 9.033, 0.639], [-1.278, 1.807, 0.639], [-3.832, 8.13, 1.916], [-1.278, 4.517, 1.916], [-3.832, 4.517, 1.916], [-6.387, 8.13, 1.916], [1.278, 4.517, 1.916], [-5.11, 7.227, 1.916], [-2.555, 3.613, 1.916], [-2.555, 7.227, 1.916], [-7.665, 7.227, 1.916], [0.0, 3.613, 1.916], [-5.11, 6.323, 3.194], [-2.555, 2.71, 3.194], [-2.555, 6.323, 3.194], [-5.11, 9.936, 3.194], [0.0, 2.71, 3.194], [-3.832, 9.033, 3.194], [-1.278, 5.42, 3.194], [-3.832, 5.42, 3.194], [-6.387, 9.033, 3.194], [-1.278, 1.807, 3.194], [-1.277, 4.507, 4.463], [-2.555, 3.607, 4.458], [1.281, 4.512, 4.475], [-5.109, 7.224, 4.462], [-3.836, 8.132, 4.475], [0.004, 3.607, 4.456], [-2.558, 7.224, 4.459], [-3.833, 4.512, 4.47], [0.005, -0.005, 4.467], [-6.386, 8.128, 4.473], [-2.553, 2.696, 5.736], [-1.278, 5.412, 5.725], [-5.114, 6.325, 5.748], [-0.0, 2.699, 5.738], [-1.275, 1.798, 5.74], [-2.557, 6.318, 5.737], [-3.836, 5.421, 5.739], [-3.833, 9.038, 5.746], [-5.105, 9.941, 5.757], [1.286, 1.809, 5.743], [-1.281, 4.504, 6.991], [-2.557, 3.608, 6.996], [-2.557, 7.23, 6.993], [-0.013, 3.606, 6.996], [-5.105, 7.241, 7.011], [-3.831, 8.142, 7.024], [-3.837, 4.514, 7.023], [0.013, 0.014, 7.025], [1.271, 4.502, 7.028], [-6.378, 8.149, 7.037], [-1.281, 5.409, 8.256], [-2.542, 6.29, 8.265], [-2.551, 2.668, 8.286], [-1.286, 1.791, 8.285], [-0.018, 2.694, 8.298], [-5.101, 6.332, 8.314], [-3.828, 5.425, 8.311], [-3.808, 9.066, 8.317], [1.294, 1.851, 8.315], [-5.094, 9.968, 8.339], [-2.538, 7.252, 9.419], [-5.095, 7.335, 9.482], [-1.31, 4.514, 9.484], [-2.531, 3.638, 9.49], [-3.792, 8.075, 9.49], [-0.055, 3.663, 9.504], [0.014, 0.095, 9.573], [-3.816, 4.481, 9.56], [-6.382, 8.188, 9.584], [1.227, 4.491, 9.636], [1.176, 2.924, 11.343], [-2.393, 5.033, 11.358], [-1.845, 2.166, 11.419], [-2.959, 8.006, 11.469], [-6.048, 7.223, 11.511], [-0.629, 3.975, 12.21], [-1.128, 6.866, 12.22], [-4.207, 6.152, 12.238], [-4.738, 9.044, 12.263], [-0.127, 1.098, 12.28], [-0.864, 5.435, 13.168], [-0.393, 2.54, 13.201], [-3.951, 4.702, 13.2], [-4.469, 7.593, 13.224], [-4.988, 10.48, 13.262], [-2.666, 6.504, 13.928], [-2.164, 3.649, 13.938], [0.886, 4.332, 13.947], [-6.264, 8.686, 13.958], [-5.736, 5.781, 13.995], [-0.389, 2.54, 15.791], [-4.98, 10.488, 15.8], [-4.464, 7.592, 15.794], [-3.949, 4.706, 15.796], [-0.887, 5.436, 15.789], [0.892, 4.345, 16.538], [-6.259, 8.679, 16.537], [-5.744, 5.785, 16.542], [-2.677, 6.511, 16.541], [-2.166, 3.627, 16.544], [-0.128, 1.095, 17.557], [-4.724, 9.038, 17.554], [-4.21, 6.149, 17.559], [-1.144, 6.877, 17.558], [-0.64, 3.985, 17.556], [-1.92, 2.179, 18.304], [1.149, 2.9, 18.294], [-5.998, 7.232, 18.3], [-2.93, 7.957, 18.301], [-2.419, 5.075, 18.307]]}, "structure_relaxed_in_r2scan": {"lattice_angstrom": [[2.555, 3.613, 0.0], [-7.665, 7.227, 0.0], [-2.815, 1.414, 34.114]], "species": ["Mo", "Mo", "Mo", "Mo", "Mo", "B", "B", "B", "B", "B", "B", "B", "B", "B", "B", "Mo", "Mo", "Mo", "Mo", "Mo", "N", "N", "N", "B", "B", "B", "N", "N", "B", "B", "N", "B", "B", "B", "N", "N", "B", "N", "N", "B", "N", "N", "B", "N", "N", "B", "N", "B", "B", "B", "B", "N", "N", "B", "B", "B", "B", "N", "N", "N", "B", "N", "B", "N", "B", "N", "N", "B", "B", "N", "N", "N", "N", "N", "N", "B", "B", "B", "B", "B", "N", "N", "N", "N", "N", "B", "B", "B", "B", "B", "N", "N", "N", "N", "N", "B", "B", "B", "B", "B", "N", "N", "N", "N", "N", "B", "B", "B", "B", "B", "N", "N", "N", "N", "N", "B", "B", "B", "B", "B", "N", "N", "N", "N", "N", "B", "B", "B", "B", "B", "N", "B", "N", "B", "N", "B", "B", "N", "B", "N", "N", "B", "N", "N", "B", "N", "B", "B", "N", "B", "N", "B", "B", "B", "B", "N", "N", "B", "N", "N", "B", "N", "N", "B", "N", "N", "B", "B", "B", "N", "B", "B", "N", "B", "N", "B", "B", "N", "N", "N", "Mo", "Mo", "Mo", "Mo", "Mo", "B", "B", "B", "B", "B", "B", "B", "B", "B", "B", "Mo", "Mo", "Mo", "Mo", "Mo", "Mo", "Mo", "Mo", "Mo", "Mo", "B", "B", "B", "B", "B", "B", "B", "B", "B", "B", "Mo", "Mo", "Mo", "Mo", "Mo"], "cartesian_positions_angstrom": [[-1.907, 7.659, -14.033], [-4.973, 6.959, -14.015], [-5.502, 9.836, -13.996], [-0.896, 1.913, -13.986], [-1.396, 4.771, -13.951], [-3.693, 8.758, -13.3], [-3.203, 5.852, -13.252], [-2.682, 2.971, -13.204], [-6.78, 8.044, -13.247], [0.406, 3.708, -13.202], [-6.487, 6.624, -12.296], [-3.455, 7.331, -12.289], [-2.947, 4.41, -12.234], [0.143, 5.134, -12.215], [0.632, 2.244, -12.245], [-4.774, 5.506, -11.56], [-1.711, 6.261, -11.518], [1.984, 4.051, -11.48], [-1.126, 3.296, -11.39], [-5.183, 8.473, -11.461], [-5.182, 9.885, -9.65], [-5.087, 6.322, -9.561], [-2.533, 2.664, -9.551], [-3.814, 9.131, -9.556], [1.195, 1.853, -9.508], [-1.262, 1.83, -9.502], [-2.51, 6.25, -9.504], [-0.04, 2.711, -9.493], [-3.806, 5.511, -9.459], [-1.25, 5.433, -9.453], [-3.831, 8.141, -8.345], [-5.103, 7.254, -8.344], [-2.536, 7.237, -8.336], [-2.546, 3.606, -8.323], [-3.822, 4.5, -8.311], [-6.407, 8.104, -8.313], [-0.02, -0.006, -8.308], [1.279, 4.48, -8.285], [-1.266, 4.483, -8.269], [-0.005, 3.61, -8.281], [-5.107, 6.332, -7.042], [-5.118, 9.928, -7.036], [-3.83, 9.04, -7.038], [-2.556, 6.333, -7.02], [-2.553, 2.699, -7.024], [-3.826, 5.427, -7.025], [0.002, 2.701, -7.0], [1.267, 1.798, -7.016], [-1.275, 1.802, -7.012], [-1.279, 5.425, -7.009], [-5.111, 7.219, -5.756], [-3.831, 8.126, -5.756], [-3.831, 4.521, -5.745], [-2.553, 3.609, -5.754], [-2.551, 7.227, -5.751], [-0.005, 3.607, -5.735], [-0.002, -0.004, -5.744], [-6.389, 8.125, -5.746], [1.276, 4.506, -5.745], [-1.28, 4.517, -5.74], [-3.834, 9.028, -4.476], [-5.111, 6.318, -4.469], [-3.829, 5.422, -4.468], [-2.555, 2.706, -4.471], [-1.278, 1.798, -4.471], [-2.554, 6.326, -4.47], [0.0, 2.701, -4.462], [1.279, 1.802, -4.466], [-1.28, 5.418, -4.468], [-5.109, 9.931, -4.472], [-3.832, 8.13, -3.194], [-1.278, 4.517, -3.194], [-3.832, 4.517, -3.194], [-6.387, 8.13, -3.194], [1.278, 4.517, -3.194], [-5.11, 7.227, -3.194], [-2.555, 3.613, -3.194], [-2.555, 7.227, -3.194], [-7.665, 7.227, -3.194], [0.0, 3.613, -3.194], [-5.11, 6.323, -1.916], [-2.555, 2.71, -1.916], [-2.555, 6.323, -1.916], [-5.11, 9.936, -1.916], [0.0, 2.71, -1.916], [-3.832, 9.033, -1.916], [-1.278, 5.42, -1.916], [-3.832, 5.42, -1.916], [-6.387, 9.033, -1.916], [-1.278, 1.807, -1.916], [-3.832, 8.13, -0.639], [-1.278, 4.517, -0.639], [-3.832, 4.517, -0.639], [-6.387, 8.13, -0.639], [1.278, 4.517, -0.639], [-5.11, 7.227, -0.639], [-2.555, 3.613, -0.639], [-2.555, 7.227, -0.639], [-7.665, 7.227, -0.639], [0.0, 3.613, -0.639], [-5.11, 6.323, 0.639], [-2.555, 2.71, 0.639], [-2.555, 6.323, 0.639], [-5.11, 9.936, 0.639], [0.0, 2.71, 0.639], [-3.832, 9.033, 0.639], [-1.278, 5.42, 0.639], [-3.832, 5.42, 0.639], [-6.387, 9.033, 0.639], [-1.278, 1.807, 0.639], [-3.832, 8.13, 1.916], [-1.278, 4.517, 1.916], [-3.832, 4.517, 1.916], [-6.387, 8.13, 1.916], [1.278, 4.517, 1.916], [-5.11, 7.227, 1.916], [-2.555, 3.613, 1.916], [-2.555, 7.227, 1.916], [-7.665, 7.227, 1.916], [0.0, 3.613, 1.916], [-5.11, 6.323, 3.194], [-2.555, 2.71, 3.194], [-2.555, 6.323, 3.194], [-5.11, 9.936, 3.194], [0.0, 2.71, 3.194], [-3.832, 9.033, 3.194], [-1.278, 5.42, 3.194], [-3.832, 5.42, 3.194], [-6.387, 9.033, 3.194], [-1.278, 1.807, 3.194], [-1.276, 4.511, 4.466], [-2.554, 3.609, 4.466], [1.276, 4.511, 4.471], [-5.109, 7.226, 4.471], [-3.831, 8.127, 4.467], [0.0, 3.608, 4.468], [-2.555, 7.22, 4.471], [-3.833, 4.511, 4.469], [-0.001, -0.001, 4.474], [-6.388, 8.127, 4.47], [-2.553, 2.702, 5.738], [-1.274, 5.41, 5.742], [-5.115, 6.319, 5.744], [-0.001, 2.702, 5.749], [-1.28, 1.798, 5.748], [-2.552, 6.315, 5.741], [-3.833, 5.416, 5.75], [-3.834, 9.025, 5.752], [-5.106, 9.936, 5.754], [1.282, 1.801, 5.755], [-1.28, 4.498, 7.001], [-2.557, 3.601, 7.01], [-2.551, 7.223, 7.009], [-0.011, 3.603, 7.019], [-5.105, 7.23, 7.018], [-3.83, 8.129, 7.02], [-3.831, 4.505, 7.022], [0.011, 0.003, 7.04], [1.276, 4.499, 7.037], [-6.381, 8.142, 7.042], [-1.283, 5.409, 8.283], [-2.54, 6.288, 8.271], [-2.554, 2.67, 8.287], [-1.3, 1.793, 8.305], [-0.02, 2.677, 8.314], [-5.1, 6.312, 8.31], [-3.822, 5.416, 8.319], [-3.806, 9.039, 8.335], [1.283, 1.827, 8.345], [-5.106, 9.937, 8.342], [-2.528, 7.242, 9.45], [-5.081, 7.322, 9.462], [-1.316, 4.511, 9.498], [-2.539, 3.631, 9.503], [-3.788, 8.061, 9.507], [-0.08, 3.656, 9.508], [0.013, 0.086, 9.555], [-3.808, 4.468, 9.544], [-6.372, 8.128, 9.571], [1.209, 4.463, 9.652], [1.199, 3.02, 11.45], [-2.406, 5.085, 11.393], [-1.847, 2.226, 11.481], [-2.994, 8.046, 11.521], [-6.054, 7.287, 11.562], [-0.646, 4.028, 12.244], [-1.138, 6.918, 12.219], [-4.229, 6.194, 12.234], [-4.738, 9.113, 12.289], [-0.106, 1.175, 12.297], [-0.872, 5.492, 13.206], [-0.395, 2.597, 13.244], [-3.966, 4.755, 13.205], [-4.483, 7.636, 13.251], [-4.981, 10.538, 13.302], [-2.678, 6.551, 13.952], [-2.178, 3.696, 13.986], [0.883, 4.39, 13.993], [-6.258, 8.74, 14.012], [-5.746, 5.827, 14.035], [-0.394, 2.59, 15.794], [-4.987, 10.532, 15.804], [-4.467, 7.634, 15.803], [-3.96, 4.752, 15.786], [-0.898, 5.484, 15.789], [0.89, 4.397, 16.547], [-6.266, 8.726, 16.553], [-5.748, 5.828, 16.56], [-2.683, 6.555, 16.547], [-2.177, 3.673, 16.55], [-0.132, 1.143, 17.566], [-4.729, 9.086, 17.559], [-4.214, 6.19, 17.573], [-1.152, 6.922, 17.564], [-0.646, 4.033, 17.557], [-1.928, 2.227, 18.318], [1.146, 2.947, 18.312], [-6.006, 7.271, 18.316], [-2.937, 7.996, 18.326], [-2.428, 5.118, 18.327]]}}], "run_times": ["structure search with the learned potential PET-MAD, 3 runs (220 to 288 atoms): 911 to 2,055 s each on 16 vCPUs (AMD EPYC, Intel Xeon).", "r²SCAN relaxation in our DFT code, 3 runs (220 to 288 atoms): 274 to 582 s each on 16 vCPUs (AMD EPYC).", "r²SCAN single point in our DFT code (288 atoms): 655 s on 16 vCPUs (AMD EPYC).", "r²SCAN single point in our DFT code, 2 runs (220 to 252 atoms): 132 to 283 s each on 16 vCPUs (AMD EPYC, Intel Xeon)."]}